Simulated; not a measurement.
{"formula": "Cs3Pb2F7", "space_group": "I4/mmm", "property": "electric field gradients and quadrupole couplings", "method": {"name": "r²SCAN", "program": "dft", "known_error": "In our tests on 74 crystals, 83 quadrupole couplings of various elements lay typically 10% from the measured ones, and within 25% four times in five, though small ones can be far off."}, "notes": ["The gradients are for atoms at rest. Vzz is the tensor's principal value of largest size. A coupling is the size of eQVzz/h, for the isotope's tabulated quadrupole moment Q (Stone, IAEA, INDC(NDS)-0833, 2021). A site's number counts its element's sites in the structure's order.", "Spin–orbit coupling is left out, which can move the gradients at and beside Pb. In our tests it moved some heavy elements' by next to nothing, and Bi's in Bi₂Se₃ by over half.", "We haven't compared a gradient at Pb with measurement, so the known error doesn't cover it.", "The remaining notes are on the crystal's structure and ground state.", "Without spin–orbit coupling, the gap in r²SCAN of a halide of Tl or Pb is typically about 10% too narrow.", "With spin–orbit coupling a gap in r²SCAN is usually too narrow, so it needn't be nearer the real one than the gap without."], "values": {"sites": {"Cs1": {"Vzz_1e21_V_per_m2": 1.3, "asymmetry": 0.0, "Vzz_axis": "along c", "isotope": "133Cs", "quadrupole_coupling_size_MHz": 0.108, "highest_NQR_line_MHz": 0.023}, "Cs2": {"Vzz_1e21_V_per_m2": -6.47, "asymmetry": 0.0, "Vzz_axis": "along c (towards a neighbouring F)", "isotope": "133Cs", "quadrupole_coupling_size_MHz": 0.536, "highest_NQR_line_MHz": 0.115}, "Pb": {"Vzz_1e21_V_per_m2": -3.91, "asymmetry": 0.0}, "F1": {"Vzz_1e21_V_per_m2": 3.54, "asymmetry": 0.0}, "F2": {"Vzz_1e21_V_per_m2": 1.59, "asymmetry": 0.0}, "F3": {"Vzz_1e21_V_per_m2": 3.77, "asymmetry": 0.08}}}, "structure": {"cell": {"a": 4.831, "c": 24.507}, "sites": [["Cs", "2a", 0, 0, 0], ["Cs", "4e", 0, 0, 0.186], ["Pb", "4e", 0, 0, 0.4004], ["F", "2b", 0, 0, 0.5], ["F", "4e", 0, 0, 0.3025], ["F", "8g", 0, 0.5, 0.0978]], "relaxed_in": "r²SCAN", "starting_structure": "a calculated one from the Alexandria database"}, "ground_state": {"method": "r²SCAN", "program": "dft", "energy_above_hull_meV_per_atom": 11, "magnetic_order": "none"}, "run_times": {"this_property": ["r²SCAN single point with electric field gradients (12 atoms, 128 k-points): 15 s on 4 vCPUs (Intel Xeon)."]}}